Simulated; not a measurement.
{"formula": "TaIr3", "space_group": "Pm-3m", "property": "relaxed structure and formation energy", "method": {"name": "r²SCAN", "program": "dft", "known_error": "On alloys and other crystals with few anions or none in our tests, it missed measured formation enthalpies by 0.05 eV per atom and volumes by 1.5% on average."}, "notes": ["A learned potential took the relaxation's first steps, and DFT finished it. No distortion of lower symmetry was looked for, except any that an order of spins or orbitals brings, so the crystal may be unstable against one.", "The values with spin–orbit coupling rest on a further run, with no atom moved. All the others leave it out.", "The hull is built from a list of measured and predicted phases of these elements, in the same method. Most of those were relaxed by a learned potential and then loosely by DFT, which in a few left the potential's cell as it was.", "In our tests the cohesive energies of 22 transition metals missed by 0.4 eV per atom on average, and a compound carries its elements' errors in proportion.", "The states at the Fermi level are averaged over about 0.1 eV.", "The formation energy is relative to bcc Ta and fcc Ir."], "structure": {"cell": {"a": 3.898}, "sites": [["Ta", "1a", 0, 0, 0], ["Ir", "3c", 0, 0.5, 0.5]], "relaxed_in": "r²SCAN", "before_relaxation": {"source": "a measured one from the Crystallography Open Database", "space_group": "Pm-3m", "cell": {"a": 3.886}, "sites": [["Ta", "1a", 0, 0, 0], ["Ir", "3c", 0, 0.5, 0.5]]}}, "values": {"formation_energy_eV_per_atom": -0.751, "energy_above_hull_meV_per_atom": 0, "cohesive_energy_eV_per_atom": 8.08, "band_gap_eV": 0.0, "states_at_fermi_level_per_eV_per_atom": 0.28, "unenhanced_sommerfeld_coefficient_mJ_per_K2_per_mol_of_atoms": 0.65, "density_g_per_cm3": 21.24, "volume_Å3_per_atom": 14.81, "magnetic_order": "none", "formation_energy_with_spin_orbit_eV_per_atom": -0.747, "band_gap_with_spin_orbit_eV": 0.0, "states_at_fermi_level_with_spin_orbit_per_eV_per_atom": 0.29, "dimensions_of_bonding": 3, "is_polar": false, "nearest_neighbours_Å": {"Ta–Ir": 2.76}, "neighbours": {"Ta": "12 Ir at 2.76 Å [cuboctahedron]", "Ir": "4 Ta at 2.76 Å and 8 Ir at 2.76 Å [cuboctahedron]"}, "shortest_distances_of_other_pairs_Å": {"Ta–Ta": 3.9}, "lowest_mixture_of_other_formulas": [{"formula": "TaIr5", "space_group": "Cmmm", "share_of_atoms": 0.5, "formation_energy_eV_per_atom": -0.46, "structure_is_from": "Alexandria"}, {"formula": "TaIr2", "space_group": "I4_1/amd", "share_of_atoms": 0.5, "formation_energy_eV_per_atom": -0.723, "structure_is_from": "our own calculations"}], "energy_above_that_mixture_meV_per_atom": -160}, "measured": ["Measured at an unlisted temperature: a = 3.886 Å (Transactions of the Metallurgical Society of AIME 227, 1401, 1963; COD 1538001). The relaxed volume is 0.9% larger.", "Measured: density 20.6 g/cm³ (approximate).", "Measured: volume 14.67 Å³/atom (diffraction).", "Measured: volume 14.70 Å³/atom (diffraction)."], "notes_on_the_results": {"notes": ["Another structure of this formula, one built by analogy with a form of TaCo₃, in space group R-3m, lies 8 meV per atom above the crystal.", "The relaxed crystal is itself among the listed phases, one from the Materials Project, and the Materials Project or the COD lists a sample in its space group.", "No lower state came from starting with parallel spins."]}, "run_times": {"relaxation_and_ground_state": ["r²SCAN single point, 4 runs (4 atoms): from 2 s (9×9×9 k-mesh, light settings) to 7 s (9×9×9 k-mesh, spin-polarised, light settings) on 4 vCPUs (Intel Xeon), summing to 18 s.", "r²SCAN relaxation, 2 runs (4 atoms): 10 s (686 k-points, 5 steps) and 17 s (3,456 k-points, 4 steps) on 4 vCPUs (Intel Xeon).", "r²SCAN single point with band energies (4 atoms, 686 k-points, bands at 140 k-points): 4 s on 4 vCPUs (Intel Xeon).", "r²SCAN single point with density of states (4 atoms, 2,916 k-points): 6 s on 4 vCPUs (Intel Xeon).", "r²SCAN+SOC single point with density of states (4 atoms, 2,916 k-points): 13 s on 16 vCPUs (Intel Xeon).", "Together these used 7.1 vCPU-minutes."]}}